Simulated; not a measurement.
{"formula": "CaCu3Rh4O12", "space_group": "Im-3", "property": "pair of antisites", "of": {"defect": "two of Ca, Cu and Rh on each other's sites", "charge": 0}, "method": {"name": "r²SCAN supercell, relaxed in a fixed cell", "program": "dft", "known_error": "It wasn't checked against measurement; in our tests larger cells changed it by up to 0.52 eV, and may change it by more where the two atoms aren't neighbours or leave their sites."}, "notes": ["The remaining notes are on the crystal's structure and ground state.", "The measured crystal that matches it was made under high pressure, and may be only metastable at normal pressure.", "r²SCAN binds monovalent Cu in oxides too weakly against divalent Cu and the metal, by about 0.1 eV for each Cu atom in our test against measurement. So it makes Cu₂O unstable against CuO and Cu, though the real one is stable.", "Without a U, r²SCAN can turn an insulating oxide or halide with moments into a metal.", "r²SCAN can give a metal moments that are too large, or that the real one lacks, and can choose the wrong order."], "caution": "The crystal's structure or ground state is in some doubt; see the notes after the results.", "structure": {"cell": {"a": 7.387}, "sites": [["Ca", "2a", 0, 0, 0], ["Cu", "6b", 0, 0.5, 0.5], ["Rh", "8c", 0.25, 0.25, 0.25], ["O", "24g", 0, 0.1672, 0.3108]], "relaxed_in": "r²SCAN", "starting_structure": "a measured one from the Crystallography Open Database"}, "values": {"energy_to_exchange_two_nearby_atoms_eV": null}, "ground_state": {"method": "r²SCAN", "program": "dft", "energy_above_hull_meV_per_atom": 9, "magnetic_order": "ferromagnetic"}, "notes_on_the_results": {"notes": ["Its energy isn't settled. The crystal itself has a lower form, into which the defect lets it relax. With both atoms back on their own sites, the supercell of 80 atoms relaxes to 3 meV per atom under the crystal, or 0.22 eV in all. There O has moved furthest, by 0.21 Å, and to within 0.1 Å the space group is R-3. In a metal, so small a gain may come from the sampling of k-points. In a supercell of 80 atoms that repeats every 10.4 Å, the calculation gave 0.86 eV for the exchange of Cu–Rh (3.20 Å). The swap is set against the supercell relaxed without it, which lies 0.22 eV under the undistorted crystal. The cell's net moment changed by +0.14 μB. A lone swap's energy in this crystal may be very different, so nothing here counts as a value. A learned potential (PET-OMat) gave DFT its first guess.", "The remaining notes are on the crystal's structure and ground state.", "The Rh ions lie on a symmetry axis and, by a rough count from the net moment, may have their d level partly filled. Uniform strains that split it led to no clearly lower state, but no run started from a Jahn–Teller distortion that alternates from ion to ion. So r²SCAN could have missed a gap that needs such a distortion, or an order of the orbitals or charges."]}, "run_times": {"this_property": ["The learned potential PET-OMat, relaxations of a supercell with an antisite pair (80 atoms, 3 defect positions): 93 s on 16 vCPUs (Intel Xeon).", "r²SCAN relaxation in a fixed cell, 2 runs (80 atoms, 3×3×3 k-mesh, spin-polarised): 4.7 min (7 steps) and 6.4 min (8 steps) on 16 vCPUs (AMD EPYC).", "r²SCAN single point, 4 runs (spin-polarised): from 16 s (20 atoms, 864 k-points) to 4.0 min (80 atoms, 3×3×3 k-mesh) on 16 vCPUs (AMD EPYC), summing to 11 min.", "r²SCAN single point (20 atoms, 108 k-points, spin-polarised): 18 s on 4 vCPUs (AMD EPYC).", "r²SCAN single point, 2 runs (80 atoms, 6×6×6 k-mesh, spin-polarised): 8.7 to 9.9 min each on 32 vCPUs (AMD EPYC).", "Together these used 16 vCPU-hours.", "Its runs, timed or not, include those on the perfect crystal."]}}